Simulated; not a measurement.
{"series": "Liners between two crystals of RuAl(110)", "what_changes": "the liner, which is one sheet, a film of about 1 nm, or a few such films", "about": "These values are gathered from the members' own records, and the series may have further members that aren't given here. A pair of members is compared in the methods that have both. The methods disagree on it if two put it in opposite orders, each by more than any stated margin, and it's otherwise too close to tell if one is within that margin. Signs are counted likewise. A percentage is null where the mean size is within the margin. Agreement between methods doesn't show that they're right.", "quantities": [{"quantity": "the specific resistance at 300 K, in fΩ m²", "methods_and_checks": [{"for": ["4 atomic planes of Mo(110)", "4 atomic planes of Mo2N(001)", "4 atomic planes of Ru(0001)", "4 atomic planes of Ti(0001)", "4 atomic planes of TiN(001)", "4 atomic planes of W(110)", "7 atomic planes of N-terminated TiN(111)", "7 atomic planes of N-terminated rock-salt TaN(111)", "7 atomic planes of Ta-terminated rock-salt TaN(111)", "7 atomic planes of Ti-terminated TiN(111)", "one sheet of h-BN"], "about": "Landauer transmission at zero bias between perfect leads, by plane-wave DFT, with every method on one structure. The value is 1/G − (1/G₁ + 1/G₂)/2, where G₁ and G₂ are the ballistic conductances of the two leads alone. This method missed its lab check. On sharp joins of 27 pairs of elemental metals, the main method differed from the resistances measured in cold, mostly sputtered multilayers by a factor of 1.8 on average, with 16 too high, and several off by over threefold. A magnet counted by a quarter of the sum of its two spins' resistances. Without the 4 pairs that mix most in those samples the mean factor was 1.6. Where two pairs' measurements differ by over 75%, it ordered them rightly 83% of the time. Through a layer of h-BN it was many orders of magnitude under the one measurement, whose transferred sheet may not have been in clean contact. We found no usable measurement for a conducting liner, a residue or a compound's join."}, {"for": ["about 10 Å of melt-quenched Ta2N", "about 10 Å of melt-quenched Ta3SiN2", "about 10 Å of melt-quenched TaN", "about 10 Å of melt-quenched Ti2ON", "about 10 Å of melt-quenched Ti3SiN4", "about 10 Å of melt-quenched TiN", "about 10 Å of melt-quenched W2C"], "about": "Landauer transmission at zero bias between perfect leads, by plane-wave DFT, with every method on one structure. The value is 1/G − (1/G₁ + 1/G₂)/2, where G₁ and G₂ are the ballistic conductances of the two leads alone. Each quenched film is another random sample. In our first ten, a film's three samples spanned a median 19% in resistance, and 5% (but up to 42%) in rigid work. So a difference of that size between members may be chance, however well the methods agree on it. This method missed its lab check. On sharp joins of 27 pairs of elemental metals, the main method differed from the resistances measured in cold, mostly sputtered multilayers by a factor of 1.8 on average, with 16 too high, and several off by over threefold. A magnet counted by a quarter of the sum of its two spins' resistances. Without the 4 pairs that mix most in those samples the mean factor was 1.6. Where two pairs' measurements differ by over 75%, it ordered them rightly 83% of the time. Through a layer of h-BN it was many orders of magnitude under the one measurement, whose transferred sheet may not have been in clean contact. We found no usable measurement for a conducting liner, a residue or a compound's join."}], "members": [{"member": "4 atomic planes of Mo(110)", "note": "2:4:2 cells of RuAl:Mo:RuAl, with their closest rows 0° apart and strains of up to 3.5%.", "r²SCAN": 5.3, "PBEsol": 4.84, "LAK": 5.89}, {"member": "4 atomic planes of Mo2N(001)", "note": "7:5:7 cells of RuAl:Mo2N:RuAl, with their closest rows of metal atoms 9° apart and strains of up to 1.2%. Other forms, in r²SCAN: 4.13 (0.03 J/m² higher).", "r²SCAN": 3.74, "PBEsol": 3.43, "LAK": 4.04}, {"member": "4 atomic planes of Ru(0001)", "note": "5:10:5 cells of RuAl:Ru:RuAl, with their closest rows 0° apart and strains of up to 3.2%.", "r²SCAN": 2.09, "PBEsol": 2.0, "LAK": 2.2}, {"member": "4 atomic planes of Ti(0001)", "note": "6:10:6 cells of RuAl:Ti:RuAl, with their closest rows 19° apart and strains of up to 1.1%.", "r²SCAN": 3.71, "PBEsol": 3.25, "LAK": 4.25}, {"member": "4 atomic planes of TiN(001)", "note": "7:10:7 cells of RuAl:TiN:RuAl, with their closest rows of metal atoms 9° apart and strains of up to 0.9%. Other forms, in r²SCAN: 4.31 (0.01 J/m² higher).", "r²SCAN": 4.63, "PBEsol": 4.19, "LAK": 4.96}, {"member": "4 atomic planes of W(110)", "note": "2:4:2 cells of RuAl:W:RuAl, with their closest rows 0° apart and strains of up to 3.9%.", "r²SCAN": 6.19, "PBEsol": 5.57, "LAK": 7.18}, {"member": "7 atomic planes of N-terminated TiN(111)", "note": "6:10:6 cells of RuAl:TiN:RuAl, with their closest rows of metal atoms 19° apart and strains of up to 1.6%. Other forms, in r²SCAN: 2.36 (0.02 J/m² higher).", "r²SCAN": 2.56, "PBEsol": 2.34, "LAK": 2.77}, {"member": "7 atomic planes of N-terminated rock-salt TaN(111)", "note": "8:12:8 cells of RuAl:TaN:RuAl, with their closest rows of metal atoms 7° apart and strains of up to 3.0%. At the TaN's face with the lower RuAl, 8 of the outer plane's 12 Ta atoms in a repeat lie 1.9 to 2.0 Å out from their sites, beyond the outer N plane's mean height. So that face is N-terminated only as it was cut. Beneath that N plane, one level of the TaN is crossed by only 12 Ta–N bonds under 2.6 Å, for the crystal's 36. At the TaN's face with the upper RuAl, 8 of the outer plane's 12 Ta atoms in a repeat lie 1.9 to 2.0 Å out from their sites, beyond the outer N plane's mean height. So that face is N-terminated only as it was cut. Beneath that N plane, one level of the TaN is crossed by only 12 Ta–N bonds under 2.6 Å, for the crystal's 36. In single points by PBEsol, a form with whole crystals is lower. The TaN is partly rebuilt, with its atoms 0.6 Å from its crystal's sites on average, and up to 2.1 Å. Other forms, in r²SCAN: 36.6 (0.02 J/m² higher) and 4.88 (0.17 J/m² higher, the lowest with whole crystals). In r²SCAN a form that is only 0.023 J/m² higher has 1.29 times this resistance, so the value hangs on which of them forms.", "r²SCAN": 28.5, "PBEsol": 23.8, "LAK": 34.4}, {"member": "7 atomic planes of Ta-terminated rock-salt TaN(111)", "note": "8:12:8 cells of RuAl:TaN:RuAl, with their closest rows of metal atoms 7° apart and strains of up to 3.0%. These values are for the TaN's ideal Ta face. The lowest form that we found with N moved out from beneath such a face (1 N at the upper face, where each plane has 12 sites) is 0.02 J/m² higher in r²SCAN (0.4% of that interface's work).", "r²SCAN": 3.69, "PBEsol": 3.47, "LAK": 3.93}, {"member": "7 atomic planes of Ti-terminated TiN(111)", "note": "6:10:6 cells of RuAl:TiN:RuAl, with their closest rows of metal atoms 19° apart and strains of up to 1.6%.", "r²SCAN": 3.37, "PBEsol": 3.26, "LAK": 3.47}, {"member": "about 10 Å of melt-quenched Ta2N", "note": "At least part of the film has crystallised: in its most ordered slice of 16 heavy atoms, the strongest Bragg peak off the normal has 0.94 of a lattice's amplitude, against 0.70 for random places. Of its 18 N atoms, the lower lead bonds to none and the upper to 2. Other samples, in r²SCAN: 3.94 (0.89 J/m² higher) and 4.07 (1.27 J/m² higher).", "r²SCAN": 4.48, "PBEsol": 4.14, "LAK": 4.82}, {"member": "about 10 Å of melt-quenched Ta3SiN2", "note": "The film is disordered, apart from any layering: in its most ordered slice of 16 heavy atoms, the strongest Bragg peak off the normal has 0.81 of a lattice's amplitude, against 0.70 for random places. Of its 18 N atoms, the lower lead bonds to 1 and the upper to 1. Other samples, in r²SCAN: 4.42 (0.29 J/m² higher) and 4.13 (0.62 J/m² higher).", "r²SCAN": 4.16, "PBEsol": 3.95, "LAK": 4.33}, {"member": "about 10 Å of melt-quenched TaN", "note": "The film is disordered, apart from any layering: in its most ordered slice of 16 heavy atoms, the strongest Bragg peak off the normal has 0.81 of a lattice's amplitude, against 0.69 for random places. Of its 31 N atoms, the lower lead bonds to none and the upper to 2. Other samples, in r²SCAN: 6.89 (0.16 J/m² higher) and 5.51 (0.30 J/m² higher).", "r²SCAN": 5.95, "PBEsol": 5.34, "LAK": 6.42}, {"member": "about 10 Å of melt-quenched Ti2ON", "note": "The film is partly ordered: in its most ordered slice of 16 heavy atoms, the strongest Bragg peak off the normal has 0.92 of a lattice's amplitude, against 0.69 for random places. Of its 17 O atoms, the lower lead bonds to none and the upper to none. Of its 17 N atoms, the lower lead bonds to 1 and the upper to none. Other samples, in r²SCAN: 6.93 (0.29 J/m² higher, and with moments of up to 0.2 μB) and 8.32 (0.38 J/m² higher).", "r²SCAN": 7.59, "PBEsol": 6.55, "LAK": 8.14}, {"member": "about 10 Å of melt-quenched Ti3SiN4", "note": "The film is disordered, apart from any layering: in its most ordered slice of 16 heavy atoms, the strongest Bragg peak off the normal has 0.81 of a lattice's amplitude, against 0.69 for random places. Of its 32 N atoms, the lower lead bonds to 2 and the upper to 3. Other samples, in r²SCAN: 11.9 (0.12 J/m² higher) and 9.42 (0.34 J/m² higher, and with moments of up to 0.3 μB).", "r²SCAN": 8.83, "PBEsol": 8.5, "LAK": 8.95}, {"member": "about 10 Å of melt-quenched TiN", "note": "The film is disordered, apart from any layering: in its most ordered slice of 16 heavy atoms, the strongest Bragg peak off the normal has 0.84 of a lattice's amplitude, against 0.69 for random places. Of its 34 N atoms, the lower lead bonds to 2 and the upper to 5. Other samples, in r²SCAN: 6.05 (0.02 J/m² higher) and 6.66 (0.25 J/m² higher).", "r²SCAN": 5.48, "PBEsol": 5.09, "LAK": 5.8}, {"member": "about 10 Å of melt-quenched W2C", "note": "The film is disordered, apart from any layering: in its most ordered slice of 16 heavy atoms, the strongest Bragg peak off the normal has 0.81 of a lattice's amplitude, against 0.70 for random places. Of its 20 C atoms, the lower lead bonds to 2 and the upper to 2. Other samples, in r²SCAN: 3.92 (0.31 J/m² higher) and 3.68 (0.43 J/m² higher).", "r²SCAN": 3.63, "PBEsol": 3.37, "LAK": 3.89}, {"member": "one sheet of h-BN", "note": "5:12:5 cells of RuAl:BN:RuAl, with their closest rows (zigzag in the sheet) 5° apart and strains of up to 1.4%. The h-BN is buckled or distorted, with its atoms 0.5 Å from its crystal's sites on average, and up to 0.8 Å. r²SCAN's resistance is with spin, and with moments of up to 0.5 μB at or near the film. Without spin the same structure has 6.07 fΩ m² (8% less). PBEsol and LDA lost those moments, which may be an artefact of r²SCAN, so the value without spin is the one to compare across methods. In PBEsol and LDA: some or all of the moments that the run started with faded. The largest moment between the leads is 0.5 μB in r²SCAN, 0.0 μB in PBEsol and 0.0 μB in LDA. Other forms, in r²SCAN: 4.7 (0.01 J/m² higher).", "r²SCAN": 6.59, "PBEsol": 5.11, "LDA": 5.09}], "agreement": {"margin": 0.02, "all methods": {"on_each_member's_sign": {"agree": 18, "disagree": 0}, "on_each_pair's_order": {"agree": 144, "disagree": 7, "too_close_to_tell": 2}}, "PBEsol against r²SCAN": {"on_each_member's_sign": {"agree": 18, "disagree": 0}, "on_each_pair's_order": {"agree": 146, "disagree": 4, "too_close_to_tell": 3}, "mean_difference": -0.683, "mean_absolute_difference_as_percent_of_the_mean_size": 11.1, "mean_absolute_difference_in_changes_between_members_as_percent_of_their_mean_size": 17.6}, "LAK against r²SCAN": {"on_each_member's_sign": {"agree": 17, "disagree": 0}, "on_each_pair's_order": {"agree": 133, "disagree": 2, "too_close_to_tell": 1}, "mean_difference": 0.679, "mean_absolute_difference_as_percent_of_the_mean_size": 11.1, "mean_absolute_difference_in_changes_between_members_as_percent_of_their_mean_size": 19.1}}}, {"quantity": "the work of adhesion (the least, where several interfaces were parted), in J/m²", "methods_and_checks": ["Plane-wave DFT, at 0 K, with the other methods as single points. Works of adhesion missed our lab check, on 12 similar pairs, nearly all with Cu. Clean cells at 0 K differed from the measurements, most of which were made hot, by 99% of their size on average (10 too high)."], "members": [{"member": "4 atomic planes of Mo(110)", "note": "2:4:2 cells of RuAl:Mo:RuAl, with their closest rows 0° apart and strains of up to 3.5%.", "r²SCAN": 5.54, "PBEsol": 5.71, "RPBE": 4.75}, {"member": "4 atomic planes of Mo2N(001)", "note": "7:5:7 cells of RuAl:Mo2N:RuAl, with their closest rows of metal atoms 9° apart and strains of up to 1.2%.", "r²SCAN": 3.26, "PBEsol": 3.43, "RPBE": 2.58}, {"member": "4 atomic planes of Ru(0001)", "note": "5:10:5 cells of RuAl:Ru:RuAl, with their closest rows 0° apart and strains of up to 3.2%.", "r²SCAN": 4.62, "PBEsol": 4.91, "RPBE": 3.9}, {"member": "4 atomic planes of Ti(0001)", "note": "6:10:6 cells of RuAl:Ti:RuAl, with their closest rows 19° apart and strains of up to 1.1%.", "r²SCAN": 4.53, "PBEsol": 4.77, "RPBE": 3.94}, {"member": "4 atomic planes of TiN(001)", "note": "7:10:7 cells of RuAl:TiN:RuAl, with their closest rows of metal atoms 9° apart and strains of up to 0.9%.", "r²SCAN": 2.17, "PBEsol": 2.25, "RPBE": 1.53}, {"member": "4 atomic planes of W(110)", "note": "2:4:2 cells of RuAl:W:RuAl, with their closest rows 0° apart and strains of up to 3.9%.", "r²SCAN": 5.8, "PBEsol": 5.94, "RPBE": 4.99}, {"member": "7 atomic planes of N-terminated TiN(111)", "note": "6:10:6 cells of RuAl:TiN:RuAl, with their closest rows of metal atoms 19° apart and strains of up to 1.6%.", "r²SCAN": 2.77, "PBEsol": 3.34, "RPBE": 2.02}, {"member": "7 atomic planes of N-terminated rock-salt TaN(111)", "note": "8:12:8 cells of RuAl:TaN:RuAl, with their closest rows of metal atoms 7° apart and strains of up to 3.0%. At the TaN's face with the lower RuAl, 8 of the outer plane's 12 Ta atoms in a repeat lie 1.9 to 2.0 Å out from their sites, beyond the outer N plane's mean height. So that face is N-terminated only as it was cut. Beneath that N plane, one level of the TaN is crossed by only 12 Ta–N bonds under 2.6 Å, for the crystal's 36. At the TaN's face with the upper RuAl, 8 of the outer plane's 12 Ta atoms in a repeat lie 1.9 to 2.0 Å out from their sites, beyond the outer N plane's mean height. So that face is N-terminated only as it was cut. Beneath that N plane, one level of the TaN is crossed by only 12 Ta–N bonds under 2.6 Å, for the crystal's 36. In single points by PBEsol, a form with whole crystals is lower. The TaN is partly rebuilt, with its atoms 0.6 Å from its crystal's sites on average, and up to 2.1 Å. Its work is counted to the lower of two forms of the bare TaN, rebuilt or as cut, and so needn't be that of a quick cleavage. No cut within the TaN was tried, though one through its thinned Ta plane may well be weaker.", "r²SCAN": 1.68, "PBEsol": 1.27, "RPBE": 1.2}, {"member": "7 atomic planes of Ta-terminated rock-salt TaN(111)", "note": "8:12:8 cells of RuAl:TaN:RuAl, with their closest rows of metal atoms 7° apart and strains of up to 3.0%. These values are for the TaN's ideal Ta face. The lowest form that we found with N moved out from beneath such a face (1 N at the upper face, where each plane has 12 sites) is 0.02 J/m² higher in r²SCAN (0.4% of that interface's work).", "r²SCAN": 5.2, "PBEsol": 5.31, "RPBE": 4.45}, {"member": "7 atomic planes of Ti-terminated TiN(111)", "note": "6:10:6 cells of RuAl:TiN:RuAl, with their closest rows of metal atoms 19° apart and strains of up to 1.6%.", "r²SCAN": 4.71, "PBEsol": 4.82, "RPBE": 4.04}, {"member": "one sheet of h-BN", "note": "5:12:5 cells of RuAl:BN:RuAl, with their closest rows (zigzag in the sheet) 5° apart and strains of up to 1.4%. The h-BN is buckled or distorted, with its atoms 0.5 Å from its crystal's sites on average, and up to 0.8 Å.", "r²SCAN+rVV10": 0.85, "rev-vdW-DF2": 0.78, "vdW-DF-cx": 0.95}], "agreement": {"margin": 0.05, "all methods": {"on_each_member's_sign": {"agree": 11, "disagree": 0}, "on_each_pair's_order": {"agree": 42, "disagree": 1, "too_close_to_tell": 2}}, "PBEsol against r²SCAN": {"on_each_member's_sign": {"agree": 10, "disagree": 0}, "on_each_pair's_order": {"agree": 43, "disagree": 1, "too_close_to_tell": 1}, "mean_difference": 0.147, "mean_absolute_difference_as_percent_of_the_mean_size": 5.7, "mean_absolute_difference_in_changes_between_members_as_percent_of_their_mean_size": 14.4}, "RPBE against r²SCAN": {"on_each_member's_sign": {"agree": 10, "disagree": 0}, "on_each_pair's_order": {"agree": 44, "disagree": 0, "too_close_to_tell": 1}, "mean_difference": -0.688, "mean_absolute_difference_as_percent_of_the_mean_size": 17.1, "mean_absolute_difference_in_changes_between_members_as_percent_of_their_mean_size": 6.7}}}, {"quantity": "the least rigid work of separation that was found, in J/m²", "methods_and_checks": ["Plane-wave DFT, at 0 K, with the other methods as single points. Each quenched film is another random sample. In our first ten, a film's three samples spanned a median 19% in resistance, and 5% (but up to 42%) in rigid work. So a difference of that size between members may be chance, however well the methods agree on it. The stack is parted at the weakest rigid cut that was found, which may run through the film, along one of its faces or just inside a lead. The rigid work of separation leaves each half's atoms as they were. Works of adhesion missed our lab check, on 12 similar pairs, nearly all with Cu. Clean cells at 0 K differed from the measurements, most of which were made hot, by 99% of their size on average (10 too high)."], "members": [{"member": "about 10 Å of melt-quenched Ta2N", "note": "At least part of the film has crystallised: in its most ordered slice of 16 heavy atoms, the strongest Bragg peak off the normal has 0.94 of a lattice's amplitude, against 0.70 for random places. Of its 18 N atoms, the lower lead bonds to none and the upper to 2. The cut leaves the film whole, and tears 6 Al + 6 Ru from the lower lead. Other samples, in r²SCAN: 4.23 and 4.39.", "r²SCAN": 4.26, "PBEsol": 4.39, "RPBE": 3.56}, {"member": "about 10 Å of melt-quenched Ta3SiN2", "note": "The film is disordered, apart from any layering: in its most ordered slice of 16 heavy atoms, the strongest Bragg peak off the normal has 0.81 of a lattice's amplitude, against 0.70 for random places. Of its 18 N atoms, the lower lead bonds to 1 and the upper to 1. The cut leaves the film whole, and tears 6 Al + 6 Ru from the lower lead. Other samples, in r²SCAN: 4.25 and 4.33.", "r²SCAN": 4.35, "PBEsol": 4.51, "RPBE": 3.64}, {"member": "about 10 Å of melt-quenched TaN", "note": "The film is disordered, apart from any layering: in its most ordered slice of 16 heavy atoms, the strongest Bragg peak off the normal has 0.81 of a lattice's amplitude, against 0.69 for random places. Of its 31 N atoms, the lower lead bonds to none and the upper to 2. The cut leaves the film whole, and tears 6 Al + 6 Ru from the lower lead. Other samples, in r²SCAN: 3.93 and 3.86.", "r²SCAN": 4.2, "PBEsol": 4.36, "RPBE": 3.51}, {"member": "about 10 Å of melt-quenched Ti2ON", "note": "The film is partly ordered: in its most ordered slice of 16 heavy atoms, the strongest Bragg peak off the normal has 0.92 of a lattice's amplitude, against 0.69 for random places. Of its 17 O atoms, the lower lead bonds to none and the upper to none. Of its 17 N atoms, the lower lead bonds to 1 and the upper to none. The cut leaves 8 Ti + 5 N + 3 O of the film below it and 26 Ti + 14 O + 12 N above. Other samples, in r²SCAN: 3.58 and 3.67.", "r²SCAN": 3.83, "PBEsol": 3.87, "RPBE": 2.9}, {"member": "about 10 Å of melt-quenched Ti3SiN4", "note": "The film is disordered, apart from any layering: in its most ordered slice of 16 heavy atoms, the strongest Bragg peak off the normal has 0.81 of a lattice's amplitude, against 0.69 for random places. Of its 32 N atoms, the lower lead bonds to 2 and the upper to 3. The cut parts the whole film cleanly from the lower lead. Other samples, in r²SCAN: 3.97 and 3.64.", "r²SCAN": 4.08, "PBEsol": 4.28, "RPBE": 3.44}, {"member": "about 10 Å of melt-quenched TiN", "note": "The film is disordered, apart from any layering: in its most ordered slice of 16 heavy atoms, the strongest Bragg peak off the normal has 0.84 of a lattice's amplitude, against 0.69 for random places. Of its 34 N atoms, the lower lead bonds to 2 and the upper to 5. The cut parts the whole film cleanly from the upper lead. Other samples, in r²SCAN: 3.32 and 3.34.", "r²SCAN": 4.2, "PBEsol": 4.47, "RPBE": 3.42}, {"member": "about 10 Å of melt-quenched W2C", "note": "The film is disordered, apart from any layering: in its most ordered slice of 16 heavy atoms, the strongest Bragg peak off the normal has 0.81 of a lattice's amplitude, against 0.70 for random places. Of its 20 C atoms, the lower lead bonds to 2 and the upper to 2. The cut leaves the film whole, and tears 6 Al + 6 Ru from the lower lead. Other samples, in r²SCAN: 4.48 and 4.61.", "r²SCAN": 4.57, "PBEsol": 4.71, "RPBE": 3.84}], "agreement": {"margin": 0.05, "all methods": {"on_each_member's_sign": {"agree": 7, "disagree": 0}, "on_each_pair's_order": {"agree": 16, "disagree": 2, "too_close_to_tell": 3}}, "PBEsol against r²SCAN": {"on_each_member's_sign": {"agree": 7, "disagree": 0}, "on_each_pair's_order": {"agree": 17, "disagree": 1, "too_close_to_tell": 3}, "mean_difference": 0.157, "mean_absolute_difference_as_percent_of_the_mean_size": 3.7, "mean_absolute_difference_in_changes_between_members_as_percent_of_their_mean_size": 30.1}, "RPBE against r²SCAN": {"on_each_member's_sign": {"agree": 7, "disagree": 0}, "on_each_pair's_order": {"agree": 18, "disagree": 0, "too_close_to_tell": 3}, "mean_difference": -0.74, "mean_absolute_difference_as_percent_of_the_mean_size": 17.6, "mean_absolute_difference_in_changes_between_members_as_percent_of_their_mean_size": 38.3}}}]}